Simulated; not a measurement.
{"formula": "Ga4AsP3", "space_group": "P-43m", "property": "point defect", "of": {"defect": "O on P's site"}, "method": {"name": "r²SCAN supercell at one k-point, searched from several starting structures in PBEsol, corrected for its size, and set against HSE06's band edges", "program": "VASP 6.6.1, with our DFT code for the band edges and the permittivity, and pydefect 0.10.1 for the correction", "known_error": "Twenty donors' levels were 0.15 eV from measured ones on average, but the seven deeper than 0.1 eV were 0.4 off and the worst 1.4; formation energies were 0.5 eV off for Schottky and Frenkel pairs, nearly all in halides, and a like calculation of neutral oxygen vacancies was 0.8 eV off."}, "notes": ["Charges from +1 to −1 were calculated, in a supercell of 48 atoms whose images lie 9.5 Å apart. There, at one mean-value k-point, away from Γ, VASP relaxed seven defect structures with PBEsol, and then, with r²SCAN, the best at each charge that the defect held. A relaxation stops, often at its first step in the second functional, once it is predicted to gain under 4 meV more in the first or 8 meV in the second, and that gain is counted. One that runs out of steps may have up to 50 meV left. The size correction (after Kumagai and Oba) uses a static permittivity of 11.8.", "O₂ is taken as no richer than at 1000 K and 1 bar, and all else is at 0 K.", "Only the nearest neighbours are listed, so longer bonds may be left out.", "The remaining notes are on the crystal's structure and ground state.", "The gap in r²SCAN is typically 20 to 30% too narrow, by our tests."], "values": {"host_band_gap_eV": 1.94, "stable_charges": [1, -1], "transition_levels": [{"charges": "+1/-1", "above_valence_band_eV": 1.08, "below_conduction_band_eV": 0.86}], "formation_energy_with_fermi_level_at_valence_band_top_eV": {"+1": 1.26, "0": 2.53, "-1": 3.42}, "formation_energy_with_fermi_level_in_mid_gap_eV": 2.23, "growth_for_these_energies": {"favours_the_defect": "most", "chemical_potentials_from_elements_at_0_K_eV": {"O": -3.54, "P": -1.05}, "in_equilibrium_with": ["the phases into which the crystal would decompose, in its place", "solid GaAs from the Materials Project", "solid GaO from our own calculations"]}, "capture_of_a_carrier": {"charge_before": 0, "captures": "electron", "zero_phonon_line_eV": 1.05, "relaxation_energy_eV": 0.83, "mean_phonon_energy_meV": 8, "huang_rhys_factor": 105.9, "classical_barrier_to_nonradiative_capture_eV": 0.01, "emission_peak_if_radiative_eV": null, "emission_width_at_300_K_eV": null}}, "structure": {"cell": {"a": 5.505}, "sites": [["Ga", "4e", 0.2542, 0.2542, 0.2542], ["As", "1a", 0, 0, 0], ["P", "3c", 0, 0.5, 0.5]], "relaxed_in": "r²SCAN", "starting_structure": "an ordered model of a disordered alloy, made by putting other elements into a structure from the Materials Project or the Crystallography Open Database and relaxing it with the learned potential PET-OMat"}, "ground_state": {"method": "r²SCAN", "program": "our DFT code", "energy_above_hull_meV_per_atom": 6, "magnetic_order": "none"}, "notes_on_the_results": {"notes": ["Aligned by the mean electrostatic potential, HSE06's valence-band top lies 0.23 eV below r²SCAN's, and its conduction-band bottom 0.14 eV above r²SCAN's, whose gap is 1.57 eV with the supercell's settings. Unless it is said below, a deep level stays put while those edges move, so its depth changes by that edge's shift.", "The level (+1/−1) takes more than one electron at once (negative U), and there the charge 0 lies 0.19 eV higher.", "At a charge of +1, it has 4 Ga at 2.16 to 2.20 Å, where P had 4 Ga at 2.37 Å. At a charge of −1, it has 3 Ga at 1.92 to 2.14 Å, where P had 4 Ga at 2.37 Å, and lies 0.8 Å off the site, and one Ga atom has moved 0.8 Å towards the defect's site.", "These energies put the crystal 6 meV per atom above its competing phases of other formulas, which is within the functional's error, so it is taken as level with them, which narrows the chemical potentials' range or fixes them.", "At a charge of 0 the defect can capture an electron from the conduction-band bottom, which frees 1.05 eV. The atoms then move, by 8.6 amu^½ Å in mass-weighted distance, and give 0.83 eV to phonons, so the emission peaks at 0.22 eV. By the forces that set off that motion, the phonons' mean energy is 8 meV, and so the Huang–Rhys factor is 106. That makes the band 0.19 eV wide at half its height in the cold, and 0.49 eV at 300 K. The two states' parabolas cross 0.01 eV up, which is the classical barrier to capture without light. Any error in HSE06's gap passes into these energies. This capture is at the level (0/−1), 0.89 eV above the valence-band top and 1.05 eV below the conduction-band bottom. That isn't among the levels above, since the state at a charge of 0 misses being stable by 0.19 eV where it comes nearest. In that state, with one unpaired electron and 50% of the atoms' spin on four Ga and one O, it has 4 Ga at 2.13 to 2.16 Å, where P had 4 Ga at 2.37 Å. Stiff modes rule the phonons' mean energy, so the Huang–Rhys factor is a lower bound. By these energies so much of what the capture frees goes to phonons that it would hardly give light, so its peak and width are only for information. In our tests in GaN, this method's emission peaks were 0.15 to 0.9 eV too low."]}, "run_times": {"this_property": ["Our DFT code, r²SCAN single point (8 atoms, 54 k-points): 8 s on 4 vCPUs (AMD EPYC).", "Our DFT code, HSE06 single point with band energies (8 atoms, 54 k-points, bands at 1 k-point): 14 s on 16 vCPUs (AMD EPYC).", "Our DFT code, r²SCAN single point with band energies (8 atoms, 108 k-points, bands at 4 k-points): 9 s on 4 vCPUs (AMD EPYC).", "Our DFT code, r²SCAN DFPT Γ-point phonons, permittivity and Born charges with their ground state (8 atoms, 5×5×5 k-mesh, 7×7×7 k-mesh for the density and further k-points of its own for the field's response): 32 s on 16 vCPUs (AMD EPYC).", "pydefect, finite-size charge corrections, 8 runs: 2 to 3 s each on 4 vCPUs, summing to 17 s.", "Its runs, timed or not, include those on the perfect crystal, and any on an element, but not those behind its hull of competing phases."]}}